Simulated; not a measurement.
{"formula": "Ni5AlP", "space_group": "P4/mmm", "property": "electric field gradients and quadrupole couplings", "method": {"name": "r²SCAN", "program": "our DFT code", "known_error": "In our tests on 74 crystals, 83 quadrupole couplings of various elements lay typically 10% from the measured ones, and within 25% four times in five, though small ones can be far off."}, "notes": ["The gradients are for atoms at rest. Vzz is the tensor's principal value of largest size. A coupling is the size of eQVzz/h, for the isotope's tabulated quadrupole moment Q (Stone, IAEA, INDC(NDS)-0833, 2021). A site's number counts its element's sites in the structure's order."], "caution": "Some of these results are doubtful; see the notes after them.", "values": {"sites": {"Ni1": {"Vzz_1e21_V_per_m2": -2.01, "asymmetry": 0.0, "isotope": "61Ni", "quadrupole_coupling_size_MHz": 7.88, "highest_NQR_line_MHz": 3.94}, "Ni2": {"Vzz_1e21_V_per_m2": 0.27, "asymmetry": 0.46, "isotope": "61Ni", "quadrupole_coupling_size_MHz": 1.07, "highest_NQR_line_MHz": 0.551}, "Al": {"Vzz_1e21_V_per_m2": -0.38, "asymmetry": 0.0, "Vzz_axis": "along c", "isotope": "27Al", "quadrupole_coupling_size_MHz": 1.34, "highest_NQR_line_MHz": 0.402}, "P": {"Vzz_1e21_V_per_m2": 1.7, "asymmetry": 0.0}}}, "structure": {"cell": {"a": 3.568, "c": 6.154}, "sites": [["Ni", "1a", 0, 0, 0], ["Ni", "4i", 0, 0.5, 0.2873], ["Al", "1c", 0.5, 0.5, 0], ["P", "1b", 0, 0, 0.5]], "relaxed_in": "r²SCAN", "starting_structure": "a calculated one, made by putting other elements into a structure from the Materials Project or the Crystallography Open Database and relaxing it with the learned potential PET-OMat"}, "ground_state": {"method": "r²SCAN", "program": "our DFT code", "energy_above_hull_meV_per_atom": 0, "magnetic_order": "none"}, "notes_on_the_results": {"notes": ["By Löwdin's projections, Al's p orbital along the axis of Vzz holds 0.91 electrons, and the two across it 0.85 each on average. These counts move charge from anions to cations, so they compare only between sites with like neighbours, and to about 0.03 electron. In our tests an imbalance of under 0.2 electron followed the gradient poorly.", "The gradient at Ni1 and Ni2 is less sure than the known error says. In our repeats of gradients over 0.3 × 10²¹ V/m² that passed our other checks, our DFT code's and VASP's sizes differed by over a quarter at 17 of 48 sites of Ni and 12 of 44 of Ir, against 4% of all others.", "At Ni1, Ni2 and P, a coarser mesh of k-points may change the gradient by up to a quarter, or by 0.04 × 10²¹ V/m² where it is small."]}, "run_times": {"this_property": ["Our DFT code, r²SCAN single point with electric field gradients (7 atoms, 5,054 k-points): 15 s on 16 vCPUs (AMD EPYC).", "Our DFT code, r²SCAN single point with electric field gradients (7 atoms, 2,268 k-points): 22 s on 4 vCPUs (AMD EPYC).", "Our DFT code, r²SCAN single point (7 atoms, 1,152 k-points): 19 s on 4 vCPUs (AMD EPYC).", "Together these used 6.7 vCPU-minutes."]}}